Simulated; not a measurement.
{"series": "The hops that limit the travel of guests between the sites in zinc-blende GaSb, at the charge +1", "what_changes": "the guest", "about": "These values are gathered from the members' own records, and the series may have further members that aren't given here. A pair of members is compared in the methods that have both. The methods disagree on it if two put it in opposite orders, each by more than any stated margin, and it's otherwise too close to tell if one is within that margin. Signs are counted likewise. A percentage is null where the mean size is within the margin. Agreement between methods doesn't show that they're right.", "quantities": [{"quantity": "the migration volume, in Å³", "methods_and_checks": ["Plane-wave PAW DFT, from supercells' stresses, with each method on its own lattice. This kind missed its check against measurements. The main methods missed five measured migration volumes, all small, by 93% of their mean size on average. Only one was in a host with a gap, germanium, where r²SCAN has the right sign but over twice the size. No saddle's anisotropy was checked. A migration volume can depend on the supercell's size, mostly in oxides and Ge. In r²SCAN a larger supercell changed 13 of 77 migration volumes by over 10% and 0.5 Å³, with a median of 19% among those. Ten of them were among the 32 in oxides, and two among the five in Ge."], "members": [{"member": "an interstitial Al", "note": "The atom that moves most is Ga. In its lowest form the added Al has taken a site of Ga, and the atom between the sites is the Ga that it ousted.", "r²SCAN": 3.1, "HSE06": 2.4, "DD-r²SCAN": 2.8}, {"member": "an interstitial Au", "r²SCAN": -1.7, "HSE06": -2.5, "PBEsol": -3.0}, {"member": "an interstitial B"}, {"member": "an interstitial Cr", "r²SCAN": 6.3, "HSE06": 6.3, "PBEsol": 6.7}, {"member": "an interstitial Cu", "r²SCAN": -4.1, "HSE06": -4.7, "PBEsol": -5.0}, {"member": "an interstitial H", "r²SCAN": -5.1, "HSE06": -5.3, "PBEsol": -6.3}, {"member": "an interstitial Hf", "note": "By the search, a change of spin on the way could lower the barrier.", "r²SCAN": 19.5, "HSE06": 20.3, "PBEsol": 22.3}, {"member": "an interstitial In", "note": "The atom that moves most is Ga. In its lowest form the added In has taken a site of Ga, and the atom between the sites is the Ga that it ousted.", "r²SCAN": 1.9, "HSE06": 1.4, "PBEsol": 0.3}, {"member": "an interstitial K", "r²SCAN": 6.5, "HSE06": 6.7, "PBEsol": 6.5}, {"member": "an interstitial Li", "r²SCAN": 4.4, "HSE06": 4.4, "PBEsol": 4.5}, {"member": "an interstitial Na", "r²SCAN": 6.3, "HSE06": 6.2, "PBEsol": 6.2}, {"member": "an interstitial P", "note": "The atom that moves most is Ga.", "r²SCAN": 0.1, "HSE06": 0.4, "PBEsol": 0.8}, {"member": "an interstitial Zr", "note": "By the search, a change of spin on the way could lower the barrier.", "r²SCAN": 18.4, "HSE06": 19.1, "PBEsol": 22.8}]}]}